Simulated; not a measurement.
{"formula": "Sr2TiO4", "space_group": "P2_1/c", "property": "relaxed structure and formation energy", "method": {"name": "r²SCAN", "program": "dft", "known_error": "On oxides and halides in our tests, it missed measured formation enthalpies by 0.07 eV per atom and volumes by 1% on average. Its competing phases and elements may have used one too. Put on one zero, their energies agreed within 0.13 meV per atom in nine of ten, but about one magnetic run in fifty ended in another state."}, "notes": ["A learned potential took the relaxation's first steps, and DFT finished it. No distortion of lower symmetry was looked for, except any that an order of spins or orbitals brings, so the crystal may be unstable against one.", "The hull is built from a list of measured and predicted phases of these elements, in the same method. Most of those were relaxed by a learned potential and then loosely by DFT, which in a few left the potential's cell as it was.", "In our tests the cohesive energies of 22 transition metals missed by 0.4 eV per atom on average, and a compound carries its elements' errors in proportion.", "A label such as Sr1 counts that element's sites, in the structure's order.", "The formation energy is relative to fcc Sr (ferromagnetic in r²SCAN, unlike the real metal; the moments lower that metal by about 8 meV per Sr atom), ω-Ti (lower in r²SCAN than its usual form) and O₂ molecules.", "In a wide-gap oxide of Ti, V, Nb, Ta, Mo or W, the gap in r²SCAN is typically 0 to 15% below the measured edge of absorption, by our tests."], "values": {"formation_energy_eV_per_atom": -3.311, "energy_above_hull_meV_per_atom": 34, "cohesive_energy_eV_per_atom": 6.12, "band_gap_eV": 4.89, "gap_is_direct": false, "least_direct_gap_eV": 4.93, "density_g_per_cm3": 4.4, "volume_Å3_per_atom": 15.48, "magnetic_order": "none", "dimensions_of_bonding": 3, "is_polar": false, "nearest_neighbours_Å": {"Ti–O": 1.78, "Sr–O": 2.4}, "neighbours": {"Sr1": "8 O at 2.54 to 2.91 Å", "Sr2": "7 O at 2.40 to 3.14 Å [1 more O at 3.45 Å]", "Ti": "4 O (1 at 1.78 and 3 at 1.83 Å) [TiO₄ tetrahedron, angles 101 to 113°]", "O1 and O3": "1 Ti at 1.83 Å and 4 Sr at 2.51 to 2.91 Å", "O2": "1 Ti at 1.78 Å and 3 Sr (1 at 2.40, 1 at 2.58 and 1 at 2.79 Å)", "O4": "1 Ti at 1.83 Å and 4 Sr (3 at 2.54 to 2.60 and 1 at 3.14 Å)"}, "shortest_distances_of_other_pairs_Å": {"Sr–Ti": 3.2, "Sr–Sr": 3.71}, "lowest_mixture_of_other_formulas": [{"formula": "Sr3Ti2O7", "space_group": "I4/mmm", "share_of_atoms": 0.857, "formation_energy_eV_per_atom": -3.395, "structure_is_from": "the Materials Project"}, {"formula": "SrO", "space_group": "Fm-3m", "share_of_atoms": 0.143, "formation_energy_eV_per_atom": -2.976, "structure_is_from": "the Materials Project"}], "energy_above_that_mixture_meV_per_atom": 24}, "measured": ["Measured on Sr2TiO4 (K2MgF4-type layered perovskite, I4/mmm): band gap 3.46 eV (powder, diffuse reflectance spectroscopy).", "Measured on Sr2TiO4 (I4/mmm): band gap 3.5 eV (powder, UV-Vis against BaSO4).", "Measured on Sr2TiO4 (I4/mmm): density 4.7 g/cm³.", "Measured on Sr2TiO4 (I4/mmm): formation enthalpy -2288 kJ/mol (298 K, Kubaschewski's thermochemical tables).", "Measured on Sr2TiO4 (I4/mmm): formation enthalpy -2287.4 kJ/mol, or -3.3868 eV/atom (298 K).", "Measured on Sr2TiO4 (I4/mmm): volume 13.58 Å³/atom (diffraction)."], "structure": {"cell": {"a": 5.956, "b": 7.296, "c": 11.12, "beta": 116.27}, "sites": [["Sr", "4e", 0.0107, 0.0014, 0.2974], ["Sr", "4e", 0.2877, 0.6541, 0.5668], ["Ti", "4e", 0.3548, 0.2176, 0.5832], ["O", "4e", 0.1425, 0.1651, 0.1366], ["O", "4e", 0.2648, 0.5175, 0.0547], ["O", "4e", 0.2839, 0.1667, 0.9249], ["O", "4e", 0.3147, 0.7443, 0.7991]], "relaxed_in": "r²SCAN", "before_relaxation": {"source": "a guess, made by putting other elements into another crystal's structure, and relaxing or resizing it with learned potentials", "space_group": "P2_1/c", "cell": {"a": 5.939, "b": 7.291, "c": 11.232, "beta": 116.93}, "sites": [["Sr", "4e", 0.0107, 0.003, 0.2963], ["Sr", "4e", 0.2901, 0.6516, 0.5679], ["Ti", "4e", 0.3534, 0.2147, 0.5831], ["O", "4e", 0.1419, 0.1703, 0.1375], ["O", "4e", 0.2657, 0.5207, 0.0524], ["O", "4e", 0.2812, 0.1659, 0.9268], ["O", "4e", 0.3151, 0.7422, 0.7967]]}}, "notes_on_the_results": {"notes": ["Through its 8 O, Sr1 shares faces with 4 Sr, edges with 3 Sr and 2 Ti, and corners with 4 Sr and 4 Ti. Through its 7 O, Sr2 shares faces with 2 Sr, edges with 4 Sr and 2 Ti, and corners with 6 Sr and 3 Ti. Through its 4 O, Ti shares edges with 4 Sr, and corners with 7 Sr.", "The crystal lies 34 meV per atom above another structure of this formula, a measured one (COD 1517788) in space group I4/mmm. That structure has a formation energy of −3.346 eV per atom and 13.6 Å³ per atom, and is listed with 7 atoms in its primitive cell. On its own mesh of k-points, that structure's gap is 2.4 eV in r²SCAN.", "The relaxed crystal is itself among the listed phases, one built by analogy with a form of Ba₂TiO₄.", "No moments survive from a start with parallel spins.", "The band gap is indirect, from the zone-boundary point k = (0.5, 0, 0) to Γ. The least direct gap lies at Γ. Here k is in the reciprocal axes of the conventional cell."]}, "run_times": {"relaxation_and_ground_state": ["The learned potential PET-MAD, first guess at the structure, which DFT may not use (28 atoms): 14 s on 4 vCPUs (Intel Xeon).", "r²SCAN single point, 2 runs (28 atoms): 9 s (24 k-points, spin-polarised) and 9 s (90 k-points) on 16 vCPUs (AMD EPYC).", "r²SCAN relaxation (28 atoms, 24 k-points, 5 steps): 10 s on 16 vCPUs (AMD EPYC).", "r²SCAN single point with band energies, 2 runs (28 atoms, 24 k-points): 10 s (bands at 20 k-points) and 16 s (bands at 74 k-points) on 16 vCPUs (AMD EPYC).", "Together these used 15 vCPU-minutes."]}}